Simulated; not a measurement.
{"formula": "AgAu4ZnAl2", "space_group": "R-3m", "property": "optical response and colour of a metal", "method": {"name": "r²SCAN", "program": "dft", "known_error": "In our tests on 21 metals, its reflectance near 633 nm missed the measured one by 4 percentage points in the median, but by 19 to 28 in copper, TiN and AuAl₂, and in an earlier test by 38 in VN."}, "notes": ["The spectrum is that of independent particles, without local fields or spin–orbit coupling. The free electrons' damping isn't calculated, but taken as 0.1 eV. The transitions between bands are smeared by 0.1 eV, and their lifetimes, which would smooth peaks and dips, are left out.", "A reflectance is a flat surface's at normal incidence, and the colour is that of its mirror reflection in daylight. They and ε are means over polarisations. The film is free-standing and has that mean ε, and the sunlight is AM1.5G. The sphere is far smaller than the wavelength, and a value for a range is a mean over photon energy. The dip is the lowest clear local minimum from 390 to 750 nm, and its place is only rough.", "r²SCAN puts the filled d bands of Au too high, so any transitions from them begin too low, in a true metal by some tenths of an eV.", "The lowest plasmon is taken as the first energy at which ε₁ rises through zero with an ε₂ under 2, or under 5 if that zero is sharp. The strongest peak of energy loss can lie far higher. Over 8 eV ε₁ often grazes zero, so the plasmon can be many eV wide, and another zero could have counted. Its energy hasn't been tested against measurement."], "structure": {"cell": {"a": 4.5, "c": 22.254}, "sites": [["Ag", "3a", 0, 0, 0], ["Au", "6c", 0, 0, 0.1306], ["Au", "6c", 0, 0, 0.3817], ["Zn", "3b", 0, 0, 0.5], ["Al", "6c", 0, 0, 0.2537]], "relaxed_in": "r²SCAN", "starting_structure": "a calculated one from the Alexandria database"}, "values": {"unscreened_plasma_energy_of_free_electrons_eV": 8.56, "least_unscreened_plasma_energy_over_polarisations_eV": 8.29, "polarisation_of_plasmon_and_onset": "none, as they are those of the mean ε", "lowest_plasmon_eV": 14.91, "interband_onset_eV": null, "reflectance_percent": {"450 nm": 72, "550 nm": 69, "633 nm": 69, "650 nm": 69}, "permittivity_at_633_nm": {"ε1": -14, "ε2": 20}, "dip_in_reflectance": {"wavelength_nm": 490, "reflectance_percent": 69}, "interband_ε2": {"0.5 eV": 22, "0.75 eV": 21, "1 eV": 16, "1.25 eV": 13, "1.5 eV": 17, "2 eV": 19, "3 eV": 8.2, "5 eV": 3.4}, "plasmonic_quality_−ε1/ε2_at_633_nm": 0.69, "colour_CIELAB": {"L*": 87, "a*": 1, "b*": -2, "C*": 2}, "sunlight_absorbed_by_an_opaque_piece_percent": 22, "daylight_through_a_10_nm_film_percent": 21, "width_of_hyperbolic_range_eV": 0.0, "absorption_of_a_small_sphere_in_water_um2_per_um3": {"400 to 700 nm": 12, "700 to 1350 nm": 3.2}, "mean_interband_ε2_from_800_to_2500_nm": 17}, "ground_state": {"method": "r²SCAN", "program": "dft", "energy_above_hull_meV_per_atom": 50, "magnetic_order": "none"}, "notes_on_the_results": {"notes": ["The free electrons' plasma energy is 8.56 eV (8.7 across c and 8.3 along c). The mean ε₁ first rises through zero at 5.79 eV, but with an ε₂ of 3.6 that is too damped to count as a plasmon. With such a loss a zero counts only if its width is under a fifth of its energy, and this one's width is 5.04 eV. The lowest zero that is sharp, or has little loss, is the plasmon at 14.91 eV.", "Up to 8 eV, the mean ε₂ of the transitions between bands has a local peak of 19 at 1.9 eV. It is already over 1 at 0.3 eV, the lowest energy that is looked at, so no onset is given. A clear window, in which it stays under 1 just above the plasmon, is looked for only where the plasmon lies under 5 eV.", "Between 0.5 and 5 eV, a small sphere of it in water absorbs with its most prominent peak at 4.08 eV, where its cross-section for each volume is 119 μm² per μm³ and ε is −3.4 + 3.6i. The sphere's plasmon needs ε₁ near −3.5 and a small ε₂.", "From 5.77 eV to 5.84 eV, ε₁ is negative for one polarisation and positive for another. But to count as hyperbolic it has to be larger in size than ε₂ in both, and no such range is 0.05 eV wide. Within that stretch it comes nearest at 5.80 eV, where ε is 0.06 + 3.6i across c and −0.05 + 3.7i along c."]}, "run_times": {"this_property": ["r²SCAN single point with independent-particle optics (8 atoms, 500 k-points, 98 bands, k·p interpolation between the k-points): 70 s on 4 vCPUs (AMD EPYC)."]}}